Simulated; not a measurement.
{"reaction": "AsH2(tBu) + HF → AsH2F + isobutane", "what": "Exchange of tBu in (tert-butyl)arsine with HF, in the gas", "ligands": {"tBu": "tert-butyl"}, "about": "Each species is calculated as one uncharged molecule in vacuum, in its lowest form found, whatever its form in a real solid, liquid or vapour. Molecules are chosen to fill series, and some have never been made.", "series": ["Exchange of tBu in AsH2(tBu) with a co-reactant, in the gas"], "method": {"program": "The DFT code, in Gaussian basis sets, with all electrons and scalar relativity (X2C).", "structures": "Shapes, conformers and spins were searched with the learned potential OrbMol-v2. The lowest few of each spin were then relaxed in PBE0-D3(BJ), which also gave the harmonic vibrations. That used x2c-TZVPPall on C and H, and the energies' basis on other atoms.", "energies": "Single points on those structures, each with a search for lower electronic states, in x2c-TZVPPall (quadruple zeta from K on) with added diffuse functions, and with no counterpoise correction. Open shells are unrestricted, and so is a singlet where that lowers it. Each species has the spin that is lowest in ωB97M-V, which is the main method. ωB97M(2) is a double hybrid.", "CCSD(T)": "On restricted Hartree–Fock orbitals, in x2c-TZVPPall, plus MP2's change on going to x2c-QZVPPall with added diffuse functions. Hf to Hg instead have cc-pwCVTZ-PP and cc-pwCVQZ-PP, with core potentials. The valence is correlated, with any shells just under it, and the rest is frozen. It isn't extrapolated to a complete basis.", "thermal_terms": "An ideal gas at 1 bar, of rigid rotors with PBE0-D3(BJ)'s unscaled harmonic vibrations. The entropy of modes under about 100 cm⁻¹ is damped by Grimme's formula. Only one conformer counts, so entropies and free energies of floppy molecules are rough. All the methods share these terms, and the spin–orbit shift.", "charges_and_bond_orders": "Intrinsic charges and spin populations come from the DFT code's own form of intrinsic atomic orbitals, and bond orders are Wiberg–Mayer indices in similar orbitals.", "spin_orbit_coupling": "Only degenerate radicals' first-order lowering is counted, from their PBE0 orbitals, or for a free atom from the DFT code's built-in PBE atom."}, "check_against_measurements": "On 30 measured exchange enthalpies (nearly all the mean, per ligand, of replacing all of a centre's halides, methyls or hydrides with HF or water), ωB97M-V is off by a mean of 5 kJ/mol (11%), and passes the marks that were set beforehand. Its changes between like molecules are 19% off, and 58 of the 58 clear ones have the right sign. The other methods' mean errors are PBE0-D3(BJ) 15% on 32, r²SCAN-D4 10% on 32, ωB97M(2) 9.7%, CCSD(T) 7.6%. Cases that the two ωB97M functionals were probably fitted to don't count for those.", "check_of_the_search": "Of 139 random reactions that were searched again, with 2.5 times the effort and other random starts, 0 of 263 species and 2 of 32 saddles came out over 4 kJ/mol lower. The largest fall in a barrier was 41 kJ/mol (13%). The reaction enthalpies moved by a mean of 0.1 kJ/mol (0.04%). That leaves out 1 whose repeat hadn't ended.", "products_less_reactants": {"enthalpy_at_298_K_kJ_per_mol": {"ωB97M-V": -19.9, "PBE0-D3(BJ)": -12.1, "r²SCAN-D4": -20.9, "ωB97M(2)": -14.5, "CCSD(T)": -3.5}, "agreement": "The 5 values leave its sign open, as at least one is within 4 kJ/mol of zero. They span 17 kJ/mol, or 88% of ωB97M-V's.", "its_parts_kJ_per_mol": {"ωB97M-V electronic energy": -22.8, "spin–orbit shift": 0.0, "PBE0-D3(BJ) zero-point energy": 6.3, "heating to 298 K": -3.3}, "PBE0-D3(BJ)_entropy_at_298_K_J_per_mol_K": 21, "ωB97M-V_Gibbs_energy_at_1_bar_kJ_per_mol": {"298 K": -26, "500 K": -30, "700 K": -32}, "D3(BJ)_dispersion's_part_of_PBE0's_value_kJ_per_mol": 10.5}, "barrier": {"path": "One step, in the reactant's spin, in which one molecule of the co-reactant binds to the centre, and passes a hydrogen to the leaving ligand's donor atom. No other mechanism was searched, and one may be faster. Any complex of the two reactants isn't calculated here. Where a Lewis acid meets a base such as NH3 or H2O, the barrier from their complex can be higher by 100 kJ/mol or more.", "search": "It's the lowest found in 16 tries with the learned potential OrbMol-v2, refined in PBE0-D3(BJ). Only the potential's own saddle, which lies close by, was followed downhill to both sides.", "check_against_measurements": "This kind of step is unchecked, as the check had no such case. A check on 9 measured activation energies (of β-hydride elimination from alkyls of B, Al and Ga, and of the decay of SiH4, Si2H6 and GeH4) missed its marks, as only 5 gave a saddle in PBE0. With ωB97M-V added for such saddles, 9 of the same cases give one, and ωB97M-V is off by a mean of 10 kJ/mol (6.3%), and most on Si2H6, whose saddle lies under its products. Its changes between like molecules are 83% off, and too few are clear for a verdict.", "from_the_separate_reactants_to_the_saddle_without_tunnelling": {"enthalpy_at_298_K_kJ_per_mol": {"ωB97M-V": 225.7, "PBE0-D3(BJ)": 216.5, "r²SCAN-D4": 202.8, "ωB97M(2)": 233.1, "CCSD(T)": 242.7}, "agreement": "The 5 values agree on its sign. They span 40 kJ/mol, or 18% of ωB97M-V's.", "its_parts_kJ_per_mol": {"ωB97M-V electronic energy": 233.3, "spin–orbit shift": 0.0, "PBE0-D3(BJ) zero-point energy": -3.1, "heating to 298 K": -4.5}, "PBE0-D3(BJ)_entropy_at_298_K_J_per_mol_K": -135, "ωB97M-V_Gibbs_energy_at_1_bar_kJ_per_mol": {"298 K": 266, "500 K": 295, "700 K": 323}, "D3(BJ)_dispersion's_part_of_PBE0's_value_kJ_per_mol": -5.0}, "saddle_in_PBE0-D3(BJ)": {"imaginary_wavenumber_cm⁻¹": 1209, "breaking": [{"bond": "F–H", "length_Å": 1.322, "order": 0.22}, {"bond": "As–C", "length_Å": 2.465, "order": 0.39}], "forming": [{"bond": "C–H", "length_Å": 1.314, "order": 0.44}, {"bond": "As–F", "length_Å": 2.189, "order": 0.21}], "moving_hydrogen's_intrinsic_charge_e": 0.29, "centre's_intrinsic_charge_e": 0.49, "atoms_Å": "As 0.000 0.000 0.000; H -1.116 0.073 1.065; H 0.389 -1.366 0.533; C -2.266 -0.573 -2.760; C -2.103 -0.269 -1.257; C -2.910 -1.257 -0.441; C -2.506 1.172 -1.012; H -1.652 0.088 -3.370; H -3.319 -0.414 -3.015; H -1.995 -1.601 -2.994; H -2.885 -1.030 0.625; H -3.956 -1.221 -0.764; H -2.552 -2.277 -0.586; H -1.893 1.867 -1.587; H -3.544 1.304 -1.333; H -2.456 1.450 0.041; F 0.309 -1.130 -1.850; H -0.868 -0.670 -1.461"}}, "rates": {"method": "Transition-state theory for this one path, with no tunnelling or recrossing, for a free precursor molecule in 100 Pa of the co-reactant. It's capped where the step or its reverse would outrun the collisions of hard spheres 5 Å across. Where the two bind by over about 90 kJ/mol, most of the precursor can be held as their complex, and reacts more slowly than this. It's the forward rate alone, in the high-pressure limit, so a small molecule at a reactor's pressure can be far slower, and a surface far faster. The rates aren't checked against measurements, and an error of 10 kJ/mol changes one 8-fold at 300 °C. The methods share their entropies, whose error can be tenfold too, and isn't in the spread.", "200 °C": {"log10_of_the_rate_per_s": {"ωB97M-V": -22.1, "PBE0-D3(BJ)": -21.1, "r²SCAN-D4": -19.6, "ωB97M(2)": -22.9, "CCSD(T)": -24.0}, "spread_across_methods_in_powers_of_ten": 4.4, "in_ωB97M-V": {"set_by": "the saddle", "ΔH_kJ_per_mol": 225, "log10_of_the_prefactor_of_exp(−ΔH/RT)_per_s": 2.7}}, "300 °C": {"log10_of_the_rate_per_s": {"ωB97M-V": -17.7, "PBE0-D3(BJ)": -16.9, "r²SCAN-D4": -15.6, "ωB97M(2)": -18.4, "CCSD(T)": -19.3}, "spread_across_methods_in_powers_of_ten": 3.6, "in_ωB97M-V": {"set_by": "the saddle", "ΔH_kJ_per_mol": 225, "log10_of_the_prefactor_of_exp(−ΔH/RT)_per_s": 2.8}}, "400 °C": {"log10_of_the_rate_per_s": {"ωB97M-V": -14.6, "PBE0-D3(BJ)": -13.9, "r²SCAN-D4": -12.9, "ωB97M(2)": -15.2, "CCSD(T)": -16.0}, "spread_across_methods_in_powers_of_ten": 3.1, "in_ωB97M-V": {"set_by": "the saddle", "ΔH_kJ_per_mol": 225, "log10_of_the_prefactor_of_exp(−ΔH/RT)_per_s": 2.8}}}, "species": [{"species": "AsH2(tBu)", "name": "(tert-butyl)arsine", "formula": "C4H11As", "spin": "singlet", "starts_relaxed": {"by the learned potential": 24, "by DFT, until clearly higher": 1}, "in_PBE0-D3(BJ)": {"bonds_to_the_centre": [{"ligand": "H", "count": 2, "distances_Å": {"As–H": 1.522}, "bond_order": 0.98, "relaxed_force_constant_N_per_m": 277, "ligand's_intrinsic_charge_e": -0.03}, {"ligand": "tBu", "count": 1, "distances_Å": {"As–C": 1.999}, "bond_order": 0.93, "relaxed_force_constant_N_per_m": 210, "ligand's_intrinsic_charge_e": -0.1}], "angles_degrees": {"C–As–H": [96], "H–As–H": [92]}, "centre's_charge_e": {"intrinsic": 0.17, "Bader": 0.78}, "dipole_moment_D": 1.11, "highest_filled_level_eV": -7.02, "orbital_gap_eV": 6.68, "zero_point_energy_kJ_per_mol": 359.8, "entropy_at_298_K_J_per_mol_K": 355, "strongest_harmonic_infrared_bands_[cm⁻¹,km/mol]": [[2172, 100], [2185, 114], [3022, 61], [3030, 48], [3098, 67]], "atoms_Å": "As 0.000 0.000 0.000; H 0.376 1.442 -0.311; H -0.276 0.331 1.460; C -1.885 0.188 -2.120; C -1.900 0.164 -0.598; C -2.628 -1.076 -0.098; C -2.561 1.420 -0.056; H -1.357 1.064 -2.503; H -2.910 0.225 -2.503; H -1.408 -0.703 -2.534; H -2.644 -1.121 0.993; H -3.667 -1.064 -0.444; H -2.166 -1.994 -0.469; H -2.046 2.321 -0.394; H -3.599 1.477 -0.402; H -2.571 1.428 1.036"}}, {"species": "HF", "name": "hydrogen fluoride", "formula": "HF", "smiles": "F", "spin": "singlet"}, {"species": "AsH2F", "name": "fluoroarsine", "formula": "H2AsF", "spin": "singlet", "starts_relaxed": {"by the learned potential": 16, "by DFT, until clearly higher": 3}, "in_PBE0-D3(BJ)": {"bonds_to_the_centre": [{"ligand": "H", "count": 2, "distances_Å": {"As–H": 1.528}, "bond_order": 0.97, "relaxed_force_constant_N_per_m": 273, "ligand's_intrinsic_charge_e": -0.03}, {"ligand": "F", "count": 1, "distances_Å": {"As–F": 1.753}, "bond_order": 0.69, "relaxed_force_constant_N_per_m": 396, "ligand's_intrinsic_charge_e": -0.54}], "angles_degrees": {"F–As–H": [95], "H–As–H": [91]}, "centre's_charge_e": {"intrinsic": 0.6, "Bader": 1.25}, "dipole_moment_D": 1.98, "highest_filled_level_eV": -8.16, "orbital_gap_eV": 6.88, "zero_point_energy_kJ_per_mol": 45.6, "entropy_at_298_K_J_per_mol_K": 257, "strongest_harmonic_infrared_bands_[cm⁻¹,km/mol]": [[664, 95], [828, 9], [1001, 20], [2157, 117], [2170, 134]], "atoms_Å": "As 0.000 0.000 0.000; H -0.299 0.953 1.156; H -0.658 -1.153 0.757; F -1.424 0.419 -0.932"}}, {"species": "isobutane", "name": "isobutane", "formula": "C4H10", "smiles": "CC(C)C", "spin": "singlet"}], "run_times": ["search over shapes, conformers and spins, with the learned potential OrbMol-v2, 4 runs (2 to 16 atoms): 10 to 69 s each on 4 vCPUs (AMD EPYC).", "PBE0-D3(BJ) relaxations and vibrations, in the DFT code (16 atoms): 43 s on 8 vCPUs (AMD EPYC).", "single points in four functionals, with PBE0's charges and bond orders, in the DFT code, 2 runs (16 to 18 atoms): 44 to 86 s each on 8 vCPUs (AMD EPYC).", "PBE0-D3(BJ) relaxations and vibrations, in the DFT code, 3 runs (2 to 14 atoms): 4 to 44 s each on 4 vCPUs (AMD EPYC).", "single points in four functionals, with PBE0's charges and bond orders, in the DFT code, 3 runs (2 to 14 atoms): 9 to 52 s each on 4 vCPUs (AMD EPYC).", "CCSD(T) in a triple-zeta basis, and MP2 in a quadruple-zeta one, in the DFT code, 3 runs (14 to 18 atoms): 26 to 220 s each on 16 vCPUs (AMD EPYC).", "CCSD(T) in a triple-zeta basis, and MP2 in a quadruple-zeta one, in the DFT code, 2 runs (2 to 4 atoms): 3 to 5 s each on 4 vCPUs (AMD EPYC).", "search for the saddle point, with the learned potential OrbMol-v2 (18 atoms): 259 s on 4 vCPUs (AMD EPYC).", "PBE0-D3(BJ) saddle search and vibrations, in the DFT code (18 atoms): 101 s on 8 vCPUs (AMD EPYC)."]}